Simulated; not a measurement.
{"formula": "BaCaAs2", "space_group": "P-6m2", "property": "lattice thermal conductivity", "of": {"temperature_K": 300}, "method": {"name": "the phonons' Boltzmann equation with three-phonon, four-phonon and isotope scattering, and wave-like tunnelling between branches, on forces from r²SCAN+rVV10", "program": "The DFT code, phono3py 4.13 and FourPhonon 1.3, with our own scripts for the force constants", "known_error": "In our test of r²SCAN near 300 K on 44 crystals that are bonded in three dimensions, it lay typically 13% above single crystals' measured values and 50% above polycrystals', and one in ten was off by a factor of 2."}, "notes": ["Ba and Ca are ordered here on sites with like surroundings, over which a real sample may mix them at random. The conductivity is the ordered model's. Scattering by disorder is left out, so the disordered alloy's may be several times lower, above all where it mixes unlike masses.", "The conductivity is a mean over directions, for the perfect lattice as it is at 0 K, whether or not that survives to this temperature.", "The force constants were fitted to the forces in 108 randomly displaced supercells, without the long-range forces of Born charges, for which the crystal's gap in r²SCAN+rVV10 is too narrow.", "The strongest bonds set the cubic forces' share, which says little of a loosely held atom.", "The carriers' medians are weighted by the heat that each mode carries, and that of the free path needn't be the product of the other two. These medians follow whichever modes still carry the heat, so more scattering can raise them.", "Branches are counted from the lowest at each wavevector.", "The phonons' mesh has 3,757 wavevectors, and a listed mode's share of the heat is that of all its equivalent wavevectors together. The modes nearest Γ also stand for the longer waves that the mesh misses, so their shares, and those of the lowest frequencies, depend on the mesh.", "Tunnelling between branches is in the conductivity, and is left out of the shares of the heat and of the medians.", "The grains' walls are taken to scatter every phonon. The values by axis within one grain include tunnelling.", "Wavevectors q are in the reciprocal axes of the conventional cell."], "caution": "The crystal's structure or ground state is in some doubt; see the notes after the results.", "values": {"conductivity_W_per_m_K": 4.4, "isotopically_pure_conductivity_W_per_m_K": 4.4, "conductivity_in_100_nm_grains_W_per_m_K": 3.0, "conductivity_by_axis_within_one_100_nm_grain_W_per_m_K": {"a": 2.9, "b": 2.9, "c": 3.3}, "frequency_below_which_heat_is_carried_in_100_nm_grains_cm-1": {"50%": 61, "90%": 102}, "percent_of_heat_by_the_lowest_three_branches_in_100_nm_grains": 80, "lattice_thermal_diffusivity_mm2_per_s": 3.5, "isochoric_heat_capacity_MJ_per_m3_K": 1.28, "heat_carriers": {"median_free_path_nm": 33, "median_speed_km_per_s": 2.1, "median_lifetime_ps": 14, "percent_of_heat_capacity_that_carries_half_the_heat": 2.7}, "frequency_below_which_heat_is_carried_cm-1": {"50%": 54, "90%": 95}, "percent_of_heat_by_frequency_cm-1": {"0 to 20": 13, "20 to 40": 18, "40 to 60": 27, "60 to 80": 24, "80 to 100": 10, "100 to 120": 5, "over 120": 2}, "percent_of_heat_by_branch": {"1": 31, "2": 24, "3": 30, "4": 5, "5": 5, "6": 2, "7 to 12": 3}, "modes_that_carry_the_most_heat": [{"branch": 3, "at": "q = (1/17, 0, 0)", "equivalent_wavevectors": 6, "frequency_cm-1": 20, "speed_km_per_s": 4.1, "lifetime_ps": 100, "percent_of_heat": 4.0}, {"branch": 2, "at": "q = (1/17, 0, 1/13)", "equivalent_wavevectors": 12, "frequency_cm-1": 16, "speed_km_per_s": 2.4, "lifetime_ps": 130, "percent_of_heat": 3.0}, {"branch": 1, "at": "q = (1/17, 0, 0)", "equivalent_wavevectors": 6, "frequency_cm-1": 11, "speed_km_per_s": 2.2, "lifetime_ps": 170, "percent_of_heat": 1.9}, {"branch": 3, "at": "q = (0, 0, 1/13)", "equivalent_wavevectors": 2, "frequency_cm-1": 18, "speed_km_per_s": 4.3, "lifetime_ps": 120, "percent_of_heat": 1.6}, {"branch": 3, "at": "q = (2/17, 1/17, 1/13)", "equivalent_wavevectors": 24, "frequency_cm-1": 53, "speed_km_per_s": 3.7, "lifetime_ps": 20, "percent_of_heat": 1.4}, {"branch": 3, "at": "q = (1/17, 0, 1/13)", "equivalent_wavevectors": 12, "frequency_cm-1": 26, "speed_km_per_s": 4.2, "lifetime_ps": 18, "percent_of_heat": 1.1}, {"branch": 1, "at": "q = (1/17, 0, 1/13)", "equivalent_wavevectors": 12, "frequency_cm-1": 15, "speed_km_per_s": 2.4, "lifetime_ps": 48, "percent_of_heat": 1.0}, {"branch": 3, "at": "q = (2/17, 0, 0)", "equivalent_wavevectors": 6, "frequency_cm-1": 39, "speed_km_per_s": 4.0, "lifetime_ps": 42, "percent_of_heat": 1.0}], "heat_capacity_weighted_anharmonic_linewidth_percent_of_frequency": 2.0, "cubic_forces_at_classical_thermal_displacements_percent_of_harmonic": 21, "four_phonon_percent_of_heat_carrying_phonons_scattering": 7, "tunnelling_percent_of_conductivity": 1}, "structure": {"cell": {"a": 4.751, "c": 6.362}, "sites": [["Ba", "1a", 0, 0, 0], ["Ca", "1d", "1/3", "2/3", 0.5], ["As", "2i", "2/3", "1/3", 0.3019]], "relaxed_in": "r²SCAN+rVV10", "starting_structure": "a calculated one from the Open Quantum Materials Database"}, "ground_state": {"method": "r²SCAN+rVV10", "program": "dft", "energy_above_hull_meV_per_atom": 2, "magnetic_order": "none"}, "notes_on_the_results": {"notes": ["The conductivity is the same in every direction, to within 0.1%.", "The conductivity would be 7% higher without four-phonon scattering, and 1% lower in the relaxation-time approximation.", "Our own correction for the longest sound waves, which phono3py's mesh samples poorly, gives 6% of the conductivity.", "By the fitted force constants, the lowest optical mode at Γ is 102 cm⁻¹, moving the atoms mostly perpendicular to c, with 100% of its kinetic energy on As; and the lowest mode of the waves that double the cell, at M, is 60 cm⁻¹, moving the atoms mostly perpendicular to c, with 50% of its kinetic energy on Ba and 44% on As. A mode can be low because its atoms are heavy, so these shares needn't show which atom is held most loosely.", "A separate calculation of its harmonic spectrum, by frozen waves, found no imaginary mode at its own wavevectors.", "The remaining notes are on the crystal's structure and ground state.", "In r²SCAN+rVV10, a gap as narrow as this crystal's is often half the real one, or less."]}, "run_times": {"this_property": ["Drawing of randomly displaced supercells: 1 s on 4 vCPUs (AMD EPYC).", "r²SCAN+rVV10 single point, 112 runs: from 7 s (16 atoms, 3×3×3 k-mesh) to 46 s (32 atoms, 60 k-points) on 16 vCPUs (AMD EPYC), summing to 30 min.", "phono3py and FourPhonon, phonon Boltzmann transport with three-phonon scattering and randomly sampled four-phonon processes, after a fit of force constants to given forces (4 atoms, 3,757 three-phonon q-points): 5.3 min on 16 vCPUs (AMD EPYC).", "Together these used 9.5 vCPU-hours."]}}